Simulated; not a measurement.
{"formula": "LiBa4Sb3O12", "space_group": "Im-3m", "property": "Bader charges", "method": {"name": "r²SCAN, with Bader's analysis of the density", "program": "our DFT code", "known_error": "In our tests on over 100 crystals, our DFT code's and VASP's mean charges of an element differed by 0.01 e in the median, and by about 0.3 e at most, in perchlorates, where our DFT code's match a calculation with all the electrons."}, "notes": ["Sites are numbered by element in the order of the structure's list, and are given only where an element's atoms differ by 0.05 e or more.", "A Bader charge is not an oxidation state: in a salt it's usually smaller, and in an alloy it also counts how the atoms share the space.", "Our own script averages the atoms' charges, and gives any maximum of the density on a bond between two like atoms of a non-metal or metalloid to those atoms.", "The values leave out spin–orbit coupling.", "The remaining notes are on the crystal's structure and ground state.", "The gap in r²SCAN is typically 20 to 30% too narrow, by our tests."], "structure": {"cell": {"a": 8.239}, "sites": [["Li", "2a", 0, 0, 0], ["Ba", "8c", 0.25, 0.25, 0.25], ["Sb", "6b", 0, 0.5, 0.5], ["O", "12d", 0.25, 0, 0.5], ["O", "12e", 0.269, 0, 0]], "relaxed_in": "r²SCAN", "starting_structure": "a calculated one from the Materials Project"}, "values": {"mean_charges_e": {"Li": 0.92, "Ba": 1.6, "Sb": 2.99, "O": -1.36}, "charges_of_unlike_sites_e": {"O1": -1.39, "O2": -1.32}, "mean_basin_volumes_Å3": {"Li": 3.4, "Ba": 21.8, "Sb": 9.0, "O": 13.5}}, "ground_state": {"method": "r²SCAN", "program": "our DFT code", "energy_above_hull_meV_per_atom": 0, "magnetic_order": "none"}, "run_times": {"this_property": ["Our DFT code, r²SCAN single point with Bader charges (20 atoms, 6×6×6 k-mesh): 15 s on 4 vCPUs (AMD EPYC)."]}}